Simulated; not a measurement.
{"series": "Fe adatoms on faces of Cu", "what_changes": "the face", "about": "These values are gathered from the members' own records, and the series may have further members that aren't given here. A pair of members is compared in the methods that have both. The methods disagree on it if two put it in opposite orders, each by more than any stated margin, and it's otherwise too close to tell if one is within that margin. Signs are counted likewise. A percentage is null where the mean size is within the margin. Agreement between methods doesn't show that they're right.", "quantities": [{"quantity": "barrier for hopping, in the easiest direction, in eV", "methods_and_checks": ["Plane-wave PAW in the DFT code. Sites and paths were searched on a learned potential that was corrected to each member's first method, and were converged in every semilocal one, while any hybrid's values are single points. A barrier for hopping is the highest saddle on the lowest route that was found from the adatom's lowest site to a copy of it, less that site's energy. On flat faces, mostly of metals, r²SCAN+rVV10's barriers have a median error of 26% against 87 measurements, which misses our mark of 20%."], "members": [{"member": "Cu(100)", "r²SCAN+rVV10": 0.547, "PBEsol": 0.697, "RPBE": 0.524}, {"member": "Cu(110)", "note": "Its own record lists a doubt, and the adatom is only metastable on the surface.", "r²SCAN+rVV10": 0.402, "PBEsol": 0.339}, {"member": "Cu(111)", "r²SCAN+rVV10": 0.054, "PBEsol": 0.047, "RPBE": 0.05}], "agreement": {"margin": 0.02, "all methods": {"on_each_member's_sign": {"agree": 3, "disagree": 0}, "on_each_pair's_order": {"agree": 3, "disagree": 0}}, "PBEsol against r²SCAN+rVV10": {"on_each_member's_sign": {"agree": 3, "disagree": 0}, "on_each_pair's_order": {"agree": 3, "disagree": 0}, "mean_difference": 0.0267, "mean_absolute_difference_as_percent_of_the_mean_size": 21.9, "mean_absolute_difference_in_changes_between_members_as_percent_of_their_mean_size": 43.2}, "RPBE against r²SCAN+rVV10": {"on_each_member's_sign": {"agree": 2, "disagree": 0}, "on_each_pair's_order": {"agree": 1, "disagree": 0}, "mean_difference": -0.0135, "mean_absolute_difference_as_percent_of_the_mean_size": 4.5, "mean_absolute_difference_in_changes_between_members_as_percent_of_their_mean_size": 3.9}}}, {"quantity": "barrier for exchange with a surface atom, in eV", "methods_and_checks": ["Plane-wave PAW in the DFT code. Sites and paths were searched on a learned potential that was corrected to each member's first method, and were converged in every semilocal one, while any hybrid's values are single points. In an exchange the adatom takes a surface atom's place, and that atom becomes the adatom. On flat faces, mostly of metals, r²SCAN+rVV10's barriers have a median error of 26% against 87 measurements, which misses our mark of 20%."], "members": [{"member": "Cu(100)", "r²SCAN+rVV10": 0.826, "PBEsol": 0.779, "RPBE": 0.612}, {"member": "Cu(110)", "note": "Its own record lists a doubt, and the adatom is only metastable on the surface.", "r²SCAN+rVV10": 0.425, "PBEsol": 0.353, "RPBE": 0.324}], "agreement": {"margin": 0.02, "all methods": {"on_each_member's_sign": {"agree": 2, "disagree": 0}, "on_each_pair's_order": {"agree": 1, "disagree": 0}}, "PBEsol against r²SCAN+rVV10": {"on_each_member's_sign": {"agree": 2, "disagree": 0}, "on_each_pair's_order": {"agree": 1, "disagree": 0}, "mean_difference": -0.0595, "mean_absolute_difference_as_percent_of_the_mean_size": 9.5, "mean_absolute_difference_in_changes_between_members_as_percent_of_their_mean_size": 6.2}, "RPBE against r²SCAN+rVV10": {"on_each_member's_sign": {"agree": 2, "disagree": 0}, "on_each_pair's_order": {"agree": 1, "disagree": 0}, "mean_difference": -0.157, "mean_absolute_difference_as_percent_of_the_mean_size": 25.2, "mean_absolute_difference_in_changes_between_members_as_percent_of_their_mean_size": 28.2}}}, {"quantity": "adsorption energy, in eV", "methods_and_checks": ["Plane-wave PAW in the DFT code. Sites and paths were searched on a learned potential that was corrected to each member's first method, and were converged in every semilocal one, while any hybrid's values are single points. An adsorption energy is from the clean slab and the free atom, and is negative where the atom binds. Against 26 measured adsorption energies of metal atoms, nearly all on metals, r²SCAN+rVV10's median error is 26% (0.53 eV; always guessing the measured median gives 15%), and it binds too strongly in 21. That misses our mark of 10%."], "members": [{"member": "Cu(100)", "r²SCAN+rVV10": -3.173, "PBEsol": -3.566, "RPBE": -2.491}, {"member": "Cu(110)", "note": "Its own record lists a doubt, and the adatom is only metastable on the surface.", "r²SCAN+rVV10": -3.678, "PBEsol": -4.042, "RPBE": -2.952}, {"member": "Cu(111)", "r²SCAN+rVV10": -3.021, "PBEsol": -3.252, "RPBE": -2.362}], "agreement": {"margin": 0.02, "all methods": {"on_each_member's_sign": {"agree": 3, "disagree": 0}, "on_each_pair's_order": {"agree": 3, "disagree": 0}}, "PBEsol against r²SCAN+rVV10": {"on_each_member's_sign": {"agree": 3, "disagree": 0}, "on_each_pair's_order": {"agree": 3, "disagree": 0}, "mean_difference": -0.329, "mean_absolute_difference_as_percent_of_the_mean_size": 10.0, "mean_absolute_difference_in_changes_between_members_as_percent_of_their_mean_size": 24.7}, "RPBE against r²SCAN+rVV10": {"on_each_member's_sign": {"agree": 3, "disagree": 0}, "on_each_pair's_order": {"agree": 3, "disagree": 0}, "mean_difference": 0.689, "mean_absolute_difference_as_percent_of_the_mean_size": 20.9, "mean_absolute_difference_in_changes_between_members_as_percent_of_their_mean_size": 10.2}}}]}